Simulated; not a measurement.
{"formula": "Y4Zn5Ge6", "space_group": "Cmc2_1", "property": "orbital make-up of the electronic states", "method": {"name": "r²SCAN, with Löwdin's projections of the states", "program": "our DFT code", "known_error": "In our tests on 61 crystals, our DFT code and VASP agreed within 0.05 eV on a centre and 1 point on a share nine times in ten, but another choice of orbitals often changes a share by 10 to 60% of itself, and typically moves a centre by 0.1 eV, or by 0.3 for an early metal's d and 0.7 for a metal's p."}, "notes": ["Our DFT code projects the states on free atoms' orbitals, made orthogonal by Löwdin's method, and our own script averages over energy, so counts and shares are approximate.", "A shell's centre is the mean energy of the middle 80% of its filled states, over all its element's atoms, and its marks are the means around their 10% and 90% points. Its count includes its share of the bonds, so a formally empty shell has one too.", "In our tests against measurement (in arXiv:1505.05245 and arXiv:2007.11150), r²SCAN put the d states of Zn and Cd 1.6 to 3.2 eV too high.", "Energies are from the Fermi level, and states are counted down to −17 eV. A shell may have gaps between its marks, so its centre is a mean and needn't be a level. Weight in a distant band can pull a mark far out, and the centre too.", "Densities of states are of both spins, and are converged to about 5%, except beside narrow peaks and in dips. Those at the Fermi level are averaged over about 0.1 eV, so beside a steep edge they take in its tail.", "The rest of the states lies in shells that aren't named, such as most elements' outer s, or in no orbital, as between the atoms. Most metals' empty p shells aren't projected on, so their neighbours' counts and shares take in part of that weight.", "The d shell of Y is wide enough to take in part of the neighbours' states, so its weight in the filled states and at the Fermi level can be too high."], "caution": "The crystal's structure or ground state is in some doubt; see the notes after the results.", "values": {"filled_shells": {"Y 4d": {"electrons_per_atom": 2.2, "centre_eV": -3.07, "lower_mark_eV": -8.5, "upper_mark_eV": -1.0}, "Zn 3d": {"electrons_per_atom": 9.9, "centre_eV": -8.04, "lower_mark_eV": -8.4, "upper_mark_eV": -7.6}, "Ge 4s": {"electrons_per_atom": 1.5, "centre_eV": -9.18, "lower_mark_eV": -10.8, "upper_mark_eV": -4.8}, "Ge 4p": {"electrons_per_atom": 3.5, "centre_eV": -3.07, "lower_mark_eV": -6.4, "upper_mark_eV": -1.3}}, "states_at_the_fermi_level_per_eV_per_atom": 0.082, "mean_states_per_eV_per_atom_in_ranges_from_the_fermi_level": {"−1.5 to 0 eV": 0.24, "−0.3 to 0 eV": 0.066, "0 to 0.3 eV": 0.15, "0 to 1.5 eV": 0.37}, "shares_at_the_fermi_level_percent": {"Ge 4p": 43, "Y 4d": 39, "Ge 4s": 4, "Zn 3d": 2, "the rest": 12}, "states_at_the_fermi_level_per_eV_per_atom_of_its_element": {"Y 4d": 0.12, "Zn 3d": 0.004, "Ge 4s": 0.007, "Ge 4p": 0.088}}, "structure": {"cell": {"a": 4.215, "b": 18.499, "c": 15.298}, "sites": [["Y", "4a", 0, 0.0173, 0], ["Y", "4a", 0, 0.0318, 0.2618], ["Y", "4a", 0, 0.1693, 0.8037], ["Y", "4a", 0, 0.1762, 0.4448], ["Zn", "4a", 0, 0.1509, 0.1267], ["Zn", "4a", 0, 0.2996, 0.1249], ["Zn", "4a", 0, 0.3456, 0.7715], ["Zn", "4a", 0, 0.3506, 0.4808], ["Zn", "4a", 0, 0.4339, 0.1832], ["Ge", "4a", 0, 0.114, 0.6181], ["Ge", "4a", 0, 0.2213, 0.9879], ["Ge", "4a", 0, 0.2258, 0.2636], ["Ge", "4a", 0, 0.4315, 0.9036], ["Ge", "4a", 0, 0.4331, 0.6287], ["Ge", "4a", 0, 0.4398, 0.3535]], "relaxed_in": "r²SCAN", "starting_structure": "a calculated one from the Materials Project"}, "ground_state": {"method": "r²SCAN", "program": "our DFT code", "energy_above_hull_meV_per_atom": 0, "magnetic_order": "none"}, "notes_on_the_results": {"notes": ["Within 1.5 eV of the Fermi level the density of states, per eV and atom and averaged over about 0.1 eV, is highest (0.54) at the upper end of that range. Within 1.5 eV of the Fermi level it is lowest (0.063) at −0.10 eV.", "The remaining notes are on the crystal's structure and ground state.", "The ground state's bands, in r²SCAN, touch or overlap only slightly, and that functional can close a real gap."]}, "run_times": {"this_property": ["Our DFT code, r²SCAN single point with density of states (30 atoms, 243 k-points, 1,280-point k-mesh for the density of states): 12 min on 16 vCPUs (AMD EPYC)."]}}